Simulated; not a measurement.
{"material": "amorphous Al₇₀Hf₁₈Si₁₂ oxynitride with 50% N", "nominal_atomic_percent": {"Al": 30.17, "Hf": 7.76, "N": 28.45, "O": 28.45, "Si": 5.17}, "how_its_cells_were_made": "The learned potential PET-MAD-S 1.6 cooled 6 melts of about 101 atoms (starting temperature 3700 to 4300 K) at 80 to 95 K/ps, with its pressure corrected to DFT's, to 45% of their starting temperature, and then to 300 K in a few ps. VASP, in r²SCAN+rVV10 without spin, then relaxed each glass's atoms and volume at 0 K. Springs kept the hot anions from pairing. So fast a quench leaves more disorder than a real glass has, and the composition may really crystallise or unmix.", "cell": "Number 3 of 6. One cell's values scatter about the glass's.", "atoms_in_the_cell": {"Al": 31, "Hf": 8, "N": 29, "O": 29, "Si": 5}, "structure": {"method": "A learned potential's quench, last relaxed in r²SCAN+rVV10 by our DFT code.", "cubic_cell_side_angstrom": 10.513, "positions_angstrom": {"Al": [[7.97, 1.45, 3.7], [4.01, 8.27, 3.08], [0.19, 0.22, 4.29], [2.35, 4.32, 9.64], [10.49, 6.56, 5.26], [1.4, 1.45, 7.01], [4.7, 4.86, 7.68], [7.13, 10.04, 8.4], [10.36, 9.7, 7.66], [0.09, 8.04, 2.51], [10.23, 7.86, 10.47], [8.57, 3.05, 1.31], [4.67, 1.49, 6.72], [9.55, 5.06, 9.4], [2.87, 9.33, 8.74], [6.4, 7.07, 4.98], [6.37, 3.57, 5.32], [5.34, 5.54, 2.95], [2.45, 6.84, 4.59], [9.5, 1.81, 9.29], [5.73, 8.64, 0.28], [2.81, 7.12, 0.41], [0.54, 5.27, 1.3], [3.85, 10.23, 1.27], [7.83, 6.73, 0.97], [8.95, 0.18, 0.77], [2.25, 4.24, 6.25], [5.77, 9.67, 5.07], [2.94, 9.66, 6.05], [8.39, 8.5, 6.18], [8.06, 0.89, 6.16]], "Hf": [[5.32, 4.41, 0.27], [2.94, 1.12, 3.96], [0.98, 7.08, 7.68], [7.81, 8.98, 3.11], [8.39, 5.25, 3.4], [9.57, 3.92, 6.79], [0.52, 3.21, 4.06], [6.76, 2.93, 8.21]], "N": [[7.79, 2.82, 6.29], [3.61, 6.13, 3.36], [0.13, 0.96, 8.23], [3.14, 1.3, 7.73], [6.44, 8.33, 6.33], [8.56, 9.99, 7.24], [5.79, 8.31, 3.67], [1.42, 4.35, 2.55], [6.13, 8.58, 9.03], [4.35, 0.32, 5.3], [4.1, 8.27, 1.12], [7.76, 0.65, 9.81], [6.49, 5.26, 4.44], [6.51, 5.61, 1.49], [5.19, 2.01, 9.6], [2.76, 3.37, 4.53], [8.73, 3.45, 8.96], [5.13, 3.35, 6.64], [4.51, 3.93, 2.37], [1.74, 6.0, 6.0], [1.62, 0.35, 5.43], [7.37, 10.43, 4.67], [0.82, 3.08, 6.29], [0.99, 7.1, 1.09], [10.1, 5.59, 7.77], [6.01, 4.67, 8.96], [6.66, 2.58, 1.19], [9.7, 4.9, 4.84], [10.16, 7.99, 6.38]], "O": [[8.96, 6.6, 10.16], [0.86, 7.17, 3.83], [8.05, 0.4, 2.25], [1.71, 9.26, 7.41], [3.44, 5.41, 0.08], [2.93, 4.51, 7.96], [2.69, 2.71, 10.15], [4.8, 6.53, 7.25], [9.28, 4.7, 1.37], [0.97, 1.43, 3.17], [9.94, 9.35, 3.55], [2.99, 9.86, 2.78], [9.66, 1.83, 0.59], [0.71, 4.76, 10.11], [3.26, 8.35, 4.85], [8.16, 7.43, 4.67], [2.52, 7.67, 9.26], [9.83, 9.2, 1.01], [5.6, 10.41, 0.74], [10.47, 8.5, 8.95], [6.28, 2.4, 3.87], [9.44, 1.35, 4.84], [6.29, 0.84, 7.36], [7.21, 8.37, 1.17], [3.17, 0.06, 10.09], [4.1, 9.06, 7.46], [8.96, 7.04, 2.4], [8.69, 3.07, 3.09], [4.32, 1.35, 2.27]], "Si": [[3.0, 4.44, 3.15], [5.38, 8.0, 7.63], [3.52, 1.59, 9.34], [5.44, 2.53, 2.46], [6.31, 1.23, 0.1]]}}, "density": {"method": "The volume that VASP's r²SCAN+rVV10 gave after the learned potential's quench.", "known_error": "It was 4% from the measured density (root mean square) in 45 oxide glasses and dense films.", "g_per_cm3": 4.68}, "thermal_conductivity": {"method": "Calculated by the harmonic theory of Allen and Feldman, in r²SCAN+rVV10 without spin, by our plane-wave PAW DFT code. That relaxed the cell's atoms again at its volume, to 0.003 eV/Å, and found its force constants by perturbation theory, at 500 eV and Γ. They were interpolated to 4×4×4 wavevectors, with the long-ranged forces of the Born charges. A mode's diffusivity sums its couplings to the others by the heat flux, and we gave that sum's delta function a Gaussian's standard deviation of 1.5 meV, which is four spacings of the lower half of the modes. The modes have Bose–Einstein statistics, and the structure is frozen at every temperature. Anharmonicity, the long free paths of sound waves, any electrons' heat and a film's interfaces are left out.", "known_error": "It usually reads low, and it failed its check on films. For about 55 bulk oxide glasses at room temperature, it gave a median 0.8 of the measured value, and 0.65 to 1.1 for eight in ten. About a quarter of those were measured as diffusivities, which we multiplied by our own heat capacities. For 19 oxide and nitride films the median was 0.8 too, but that range was 0.5 to 1.6, and it predicted the changes between one laboratory's films no better than assuming none. In–Zn and In–Ga–Zn oxides read 0.45 to 0.75, and no oxide of Hf or Zr could be checked. Other temperatures are nearly unchecked, and the cold values can be much lower still, as Si₃N₄'s was at 100 K.", "at_300_k_w_per_m_k": 1.08, "along_x_y_and_z_at_300_k_w_per_m_k": [1.01, 1.12, 1.1], "by_temperature_w_per_m_k": {"100 K": 0.388, "150 K": 0.63, "200 K": 0.823, "250 K": 0.969, "300 K": 1.08, "400 K": 1.22, "500 K": 1.3, "600 K": 1.35}}, "dielectric_response": {"method": "Perturbation theory in r²SCAN+rVV10 by our DFT code, on a shifted 2×2×2 mesh, with the ions' part from the harmonic modes at Γ. One soft mode can dominate that part in a cell.", "known_error": "These weren't themselves checked against measurements. In 356 oxide cells both constants were a median 2% above those of a method in VASP, whose static constant erred by about 25% against measured oxides. That one was 1.6 to 1.8 times too high for five of nine films with much La or Zr, and only 0.4 to 0.6 of the four highest measured constants, those of Nb₂O₅, SrTa₂O₆, LaLuO₃ and a bismuth borate.", "electronic_dielectric_constant": 4.06, "static_dielectric_constant": 12.7, "mean_born_charges_e": {"Al": 2.76, "Hf": 4.43, "N": -2.57, "O": -2.14, "Si": 3.15}}, "run_times": ["r²SCAN+rVV10 relaxation, perturbation theory with a field and Allen–Feldman sums in our DFT code (102 atoms): 415 s on 16 vCPUs (AMD EPYC)."]}